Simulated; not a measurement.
{"formula": "Sr3ScIrO6", "space_group": "R-3c", "property": "band gap under pressure", "method": {"name": "r²SCAN, from cells of slightly less and more volume with the shape and atoms relaxed, at 0 K", "program": "dft", "known_error": "In our tests of r²SCAN on nine mostly stiff crystals without moments, the gap's dE/d ln V was on average 1.0 eV from the measured one and its dE/dP 7 meV per GPa, though a soft crystal's error per GPa can be many times that."}, "notes": ["The slopes leave out spin–orbit coupling, which can change them.", "The remaining notes are on the crystal's structure and ground state.", "In our tests on compounds of Rh, Ir, Pd, Pt or Au with oxygen or a halogen, the gap in r²SCAN was typically 30 to 50% narrower than HSE06's, which may itself be too wide.", "With spin–orbit coupling a gap in r²SCAN is usually too narrow, so it needn't be nearer the real one than the gap without."], "values": {"gap_slope_with_pressure_meV_per_GPa": 11.8, "gap_slope_with_log_volume_eV": -1.48, "least_direct_gap_slope_with_log_volume_eV": -1.48, "hydrostatic_bulk_modulus_GPa": 125}, "structure": {"cell": {"a": 9.674, "c": 11.141}, "sites": [["Sr", "18e", 0.3692, 0, 0.25], ["Sc", "6a", 0, 0, 0.25], ["Ir", "6b", 0, 0, 0], ["O", "36f", 0.0198, 0.1731, 0.3799]], "relaxed_in": "r²SCAN", "starting_structure": "a guess, made by putting other elements into another crystal's structure, and relaxing or resizing it with learned potentials"}, "ground_state": {"method": "r²SCAN", "program": "dft", "energy_above_hull_meV_per_atom": 0, "band_gap_eV": 2.82, "band_gap_with_spin_orbit_eV": 2.71, "magnetic_order": "none"}, "notes_on_the_results": {"notes": ["With 2% less and more volume (steps of 0.02 in ln V), and the shape and atoms relaxed, the pressure changes by +2.61 and −2.38 GPa, which is a bulk modulus of 125 GPa. Each 1% of volume changes a by 0.36% and c by 0.27%.", "The r²SCAN gap changes by +29 meV when squeezed and by −30 meV when stretched, so dE/d ln V is −1.48 eV and dE/dP is 11.8 meV per GPa.", "The gap stays direct, so the least direct gap has nearly the same slope."]}, "run_times": {"this_property": ["r²SCAN relaxation in a fixed cell, 5 runs (22 atoms, 128 k-points): from 11 s (1 step) to 14 s (4 steps) on 16 vCPUs (AMD EPYC), summing to 62 s.", "r²SCAN single point with band energies, 3 runs (22 atoms, 32 k-points, bands at 24 k-points): 20 to 21 s each on 4 vCPUs (AMD EPYC), summing to 61 s.", "Together these used 21 vCPU-minutes."]}}